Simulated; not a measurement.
{"formula": "ErCuS2", "space_group": "Pnma", "property": "doping limits", "method": {"name": "r²SCAN supercells of the charged native defects, at one k-point, corrected for their size, and set against HSE06's band edges", "program": "VASP 6.6.1, with our DFT code for the band edges and the permittivity, and pydefect 0.10.1 for the correction", "known_error": "Where two crystals' limits differed by 0.75 eV or more, the one with the lower value had reached the higher measured carrier density in 26 of 26 p-type pairs, mostly against three oxides, and 36 of 47 n-type ones, and in wide gaps the limits can be too hopeful by 0.7 eV or more."}, "notes": ["The limits are from vacancies of Er, Cu and S; interstitial Er, Cu and S; the antisites S on Er, S on Cu, Er on S, Er on Cu, Cu on S and Cu on Er. Net charges are in brackets, with any spin. With its electrons paired, each is taken at its usual charges, or, if it has none, at growing charges of both signs, up to one that is too great for it, and beyond 4 only as far as its ions' full charges lead. Unpaired electrons are tried where one of those states has a level for them. A listed state needn't be the defect's stable one anywhere in the gap, and at a high charge may include carriers that the host traps beside it. The supercell has 64 atoms, and its images lie 10.0 Å apart. There, at one mean-value k-point, away from Γ, VASP relaxed 93 defect structures with PBEsol, and then, with r²SCAN, each defect's best at each charge that it held. A relaxation stops, often at its first step in the second functional, once it is predicted to gain under 4 meV more in the first or 8 meV in the second, and that gain is counted. One that runs out of steps may have up to 50 meV left. The size correction (after Kumagai and Oba) uses a static permittivity of 13.3 to 16.1 by axis.", "A limit is the Fermi level at which the first of these native defects costs nothing, and says nothing of whether a dopant dissolves or is shallow.", "The remaining notes are on the crystal's structure and ground state.", "Er is calculated as trivalent, with its 4f electrons held in the core, so their moment and levels are left out. Its PAW file is pslibrary's, regenerated with an added f projector that was set by agreement with VASP.", "r²SCAN puts Cu's and Ag's filled d levels too high, so such a compound's gap is typically 0.6 to 1.1 eV too narrow, and can close."], "structure": {"cell": {"a": 13.278, "b": 3.911, "c": 6.214}, "sites": [["Er", "4c", 0.1341, 0.25, 0.0003], ["Cu", "4c", 0.4556, 0.25, 0.1215], ["S", "4c", 0.2956, 0.25, 0.2595], ["S", "4c", 0.4603, 0.25, 0.744]], "relaxed_in": "r²SCAN", "starting_structure": "a measured one from the Crystallography Open Database"}, "values": {"host_band_gap_eV": 2.66, "p_type_limit_above_valence_band_eV": 0.38, "n_type_limit_below_conduction_band_eV": 1.29, "growth_for_these_limits": "the best for each doping", "are_only_lower_bounds": true}, "ground_state": {"method": "r²SCAN", "program": "our DFT code", "energy_above_hull_meV_per_atom": 0, "magnetic_order_without_4f_moments": "none"}, "notes_on_the_results": {"notes": ["Aligned by the mean electrostatic potential, HSE06's valence-band top lies 0.63 eV below r²SCAN's, and its conduction-band bottom 0.10 eV above r²SCAN's, whose gap is 1.93 eV with the supercell's settings. The 4f electrons of Er are held in the core, so any band edge, level or trapping that they would bring is left out. HSE06 can make a gap this wide too narrow, and both limits too hopeful. In our tests the limits were up to 0.7 eV too hopeful in main-group oxides and nitrides, and the gaps fell shortest in salts, while those of titanates and a tantalate were about right. The chemical potentials are bounded by the crystal's competing phases, calculated in our DFT code with r²SCAN at 0 K. Any lower form of its own formula is ignored.", "p-type limit: 0.38 eV, counted from the valence-band top into the gap. With the Fermi level there, interstitial Cu (+) costs nothing. This is in the growth that favours p-type doping most, with chemical potentials, counted from the elements at 0 K, of −5.57 eV for Er, −0.27 eV for Cu and −0.30 eV for S, in equilibrium with solid Er₂S₃ (structure by analogy) and solid CuS from the Materials Project. The limit depends on how stable solid Er₂S₃ really is, for which only a predicted structure was used.", "In that growth, with the Fermi level at the valence-band top, the formation energies, in the order in which the donors would pin it, are −0.38 eV for interstitial Cu (+), 0.58 eV for interstitial Er (3+), 0.92 eV for Er on Cu (2+), 1.93 eV for Cu on S (3+), 1.31 eV for the S vacancy (2+), 5.24 eV for Er on S (5+), 2.15 eV for interstitial Er (2+, spin 1/2), 2.61 eV for Cu on S (2+, spin 1/2), 5.26 eV for Er on S (4+, spin 1/2), 4.67 eV for Er on S (3+), 2.00 eV for S on Er (+), 2.61 eV for Cu on S (+), 2.71 eV for the S vacancy (+, spin 1/2), 5.72 eV for Er on S (2+, spin 1/2), 3.05 eV for Er on Cu (+, spin 1/2) and 7.20 eV for Er on S (+). Where a defect costs more at a greater charge, by these energies it never takes that charge with the Fermi level in the gap. For a lower form of Er on S (5+) there is only a rough estimate from PBEsol, by which it would pin the Fermi level later. Interstitial Cu (+) has 3 S at 2.28 Å.", "n-type limit: 1.29 eV, counted from the conduction-band bottom into the gap. With the Fermi level there, the Cu vacancy (−) costs nothing. This is in the growth that favours n-type doping most, with chemical potentials, counted from the elements at 0 K, of −4.76 eV for Er, 0.00 eV for Cu and −0.84 eV for S, in equilibrium with elemental Cu and solid Er₂S₃ (structure by analogy).", "In that growth, with the Fermi level at the conduction-band bottom, the formation energies, in the order in which the acceptors would pin it, are −1.29 eV for the Cu vacancy (−), −1.96 eV for Cu on Er (2−), −2.22 eV for the Er vacancy (3−), −0.40 eV for Cu on Er (−, spin 1/2), −0.89 eV for S on Er (3−), −0.48 eV for S on Er (5−), −0.10 eV for the Er vacancy (2−, spin 1/2), 0.08 eV for interstitial S (2−), 0.50 eV for S on Er (2−, spin 1/2), 0.75 eV for interstitial S (3−, spin 1/2), 2.62 eV for the S vacancy (3−, spin 1/2), 3.31 eV for Cu on S (3−), 2.22 eV for the S vacancy (2−), 1.27 eV for interstitial S (−, spin 1/2), 3.04 eV for Cu on S (2−, spin 1/2), 1.94 eV for S on Er (−), 2.50 eV for the S vacancy (−, spin 1/2), 8.50 eV for Er on S (3−), 3.24 eV for Cu on S (−), 8.01 eV for Er on S (2−, spin 1/2) and 7.39 eV for Er on S (−). Where a defect costs more at a greater charge, by these energies it never takes that charge with the Fermi level in the gap. Around the Cu vacancy (−), its 4 nearest S (at first 2.29 to 2.40 Å away) move by under 0.05 Å on average, and its 2 nearest Cu (at first 2.74 Å away) move about 0.05 Å inwards.", "S on Er (3+), S on Er (2+), S on Cu (3+), S on Cu (+) and S on Cu (2+) are left out, since each doesn't hold that charge here, and takes electrons from the valence band or from distant atoms. Er on S (4−) is left out, since it doesn't hold that charge here, and gives electrons to the conduction band or to distant atoms. S on Er (4−) is left out, since it gave no energy, so a limit may in truth lie deeper in the gap. Whether a defect holds a charge was tested only in PBEsol or r²SCAN, so a state that is left out might be held with the Fermi level between r²SCAN's band edge and HSE06's. The p-type limit lies beyond r²SCAN's own band edge, so such a state could pin the Fermi level sooner. A hole or an electron in a wide orbital that is made of a band's own states is taken to move with that band's edge from r²SCAN to HSE06. The formation energies above include that change, which is 0.63 eV for the Er vacancy (2−, spin 1/2), 0.19 eV for Er on S (3−) and 0.10 eV for Er on S (2−, spin 1/2)."]}, "run_times": {"this_property": ["Our DFT code, r²SCAN single point (16 atoms, 30 k-points): 10 s on 4 vCPUs (AMD EPYC).", "Our DFT code, HSE06 single point with band energies (16 atoms, 30 k-points, bands at 4 k-points): 2.3 min on 16 vCPUs (AMD EPYC).", "Our DFT code, r²SCAN single point with band energies (16 atoms, 64 k-points, bands at 4 k-points): 19 s on 4 vCPUs (AMD EPYC).", "Our DFT code, r²SCAN DFPT Γ-point phonons, permittivity and Born charges with their ground state (16 atoms, 48 k-points, 384-point k-mesh for the field's response in a reduced basis): 8.5 min on 16 vCPUs (AMD EPYC).", "pydefect, finite-size charge corrections, 135 runs: 1 to 4 s each on 4 vCPUs, summing to 4.4 min.", "Its runs, timed or not, include those on the perfect crystal, and any on an element, but not those behind its hull of competing phases."]}}